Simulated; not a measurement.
{"material": "β-AlIn₀.₅Ga₀.₅O₃/β-Al₀.₂₅In₀.₂₅Ga₁.₅O₃ on β-Ga₂O₃(010)", "family": "junctions of β-Ga₂O₃'s alloys", "design": {"substrate": "beta-Ga2O3", "face": "010", "first": "beta-AlIn0.5Ga0.5O3", "second": "beta-Al0.25In0.25Ga1.5O3"}, "junction": "β-AlIn₀.₅Ga₀.₅O₃/β-Al₀.₂₅In₀.₂₅Ga₁.₅O₃ on β-Ga₂O₃(010)", "structure": "β-gallia", "substrate": "β-Ga₂O₃", "face": "(010)", "method": {"program": "dft", "version": "0.2.0 for most permittivities and relaxations of superlattices", "settings": "PAW at 520 eV. Each layer is relaxed in r²SCAN as a strained bulk crystal. Its band edges are those of a dielectric-dependent hybrid, which is PBE0 with its share of exact exchange set once to the inverse of the layer's electronic permittivity in r²SCAN. r²SCAN adds the shifts from a finer k-mesh and from spin–orbit coupling. The potentials at the atoms of an r²SCAN superlattice line up the two layers, whose middles are held while the interfaces relax, and the barriers are the mean of its two interfaces'."}, "check_against_measurements": {"summary": "The barrier for electrons was compared with 10 measured junctions of β-(Al,Ga)₂O₃ on β-Ga₂O₃ (Bhuiyan et al., 2020, 2021 and 2023; Wakabayashi et al., 2018), each a valence offset from photoemission plus measured gaps, with up to 52% Al, which was rounded to eighths. Its mean error was 0.07 eV in a value and 0.12 eV in a change between two junctions, but nine of the ten come from one laboratory and are uncertain by 0.15 to 0.2 eV, and four are on (100), which isn't offered here since its calculated value depends by up to 0.2 eV on where the alloy's cell is cut. The barrier for holes, on which the type of alignment rests, failed its check, and the face's effect, alloys with In or more Al, other substrates and the gaps are unchecked.", "properties": {"barrier for electrons": {"bar": "met", "least_change_taken_as_resolved": "0.2 eV"}}, "failed": {"barrier for holes": "an error in a change of 0.133 eV, against a bar of 0.06 and 0.125 for predicting no change"}}, "warnings": "An alloy is one small ordered cell, the interfaces are undoped, and the atoms don't vibrate. Whether a layer could be grown, or would relax its strain, separate or take another structure, is untested.", "definitions": "The barrier for electrons is the second layer's conduction edge less the first's, and that for holes is the first's valence edge less the second's. Of the four methods, the last is the result, and the only one that the check against measurements speaks of. The substrate only sets the lattice in the plane. Strain is positive under tension, against a lattice that in an alloy is interpolated linearly between calculated ones.", "barriers_from_the_first_layer_into_the_second_eV": {"r²SCAN": {"electrons": -0.043, "holes": 0.062}, "HSE06": {"electrons": 0.018, "holes": 0.059}, "dielectric-dependent hybrid": {"electrons": -0.044, "holes": -0.077}, "that hybrid with spin–orbit coupling": {"electrons": -0.044, "holes": -0.078}}, "calculated_alignment": "between straddling and staggered, as one barrier is under 0.1 eV", "layers": [{"material": "β-AlIn₀.₅Ga₀.₅O₃", "is_an_ordered_model_of_an_alloy": true, "strains_along_the_cell_vectors_in_the_plane_percent": [-0.17, -1.14], "principal_strains_in_the_plane_percent": [-1.73, 0.08], "strain_along_the_growth_percent": 0.96, "mean_bonds_A": {"In–O": 2.13, "Al–O": 1.974, "Al–O in tetrahedra": 1.788, "Ga–O in tetrahedra": 1.831}, "electronic_permittivity_r2scan": 3.44, "share_of_exact_exchange": 0.291, "orbitals_of_the_edges_r2scan": {"valence": {"O 2p": 0.969, "Al 3p": 0.019}, "conduction": {"O 2s": 0.266, "O 2p": 0.131, "In 5s": 0.223, "In 5p": 0.022, "Al 3s": 0.105, "Al 3p": 0.01, "Ga 4s": 0.237, "Ga 4p": 0.007}}, "gap_eV": {"r²SCAN": 2.948, "HSE06": 4.006, "dielectric-dependent hybrid": 5.136, "that hybrid with spin–orbit coupling": 5.138}, "structure_before_relaxing_A": {"symbols": ["O", "O", "O", "O", "O", "O", "O", "O", "O", "O", "O", "O", "In", "In", "Al", "Al", "Al", "Al", "Ga", "Ga"], "cell": [[5.809, 0.0, 0.0], [-2.925066, 11.899769, 0.0], [0.0, 0.0, 3.083412]], "positions": [[0.156354, 1.963462, 0.0], [2.764431, 2.05866, 0.0], [0.04208, 5.902285, 0.0], [2.841854, 5.997484, 0.0], [0.119503, 9.841109, 0.0], [2.72758, 9.936307, 0.0], [4.304387, 0.047599, 1.541706], [1.582036, 3.891225, 1.541706], [4.190113, 3.986423, 1.541706], [-1.306179, 7.913346, 1.541706], [1.301898, 8.008545, 1.541706], [-1.420453, 11.85217, 1.541706], [2.990452, 4.045922, 0.0], [-0.106518, 7.853848, 0.0], [1.356015, 1.903963, 1.541706], [1.527919, 9.995806, 1.541706], [4.354899, 1.070979, 0.0], [-1.470965, 10.82879, 0.0], [-0.008432, 4.878905, 1.541706], [2.892366, 7.020864, 1.541706]]}, "structure_after_relaxing_A": {"symbols": ["O", "O", "O", "O", "O", "O", "O", "O", "O", "O", "O", "O", "In", "In", "Al", "Al", "Al", "Al", "Ga", "Ga"], "cell": [[5.809, 0.0, 0.0], [-2.925066, 11.899769, 0.0], [0.0, 0.0, 3.097557]], "positions": [[0.161857, 1.731198, -0.0], [2.725198, 1.808885, 0.0], [0.069873, 5.792315, -0.0], [2.814061, 6.107454, 0.0], [0.158736, 10.090884, 0.0], [2.722077, 10.168571, 0.0], [4.331696, 0.122377, 1.548778], [1.455444, 3.647594, 1.548778], [4.300313, 3.839782, 1.548778], [-1.416379, 8.059987, 1.548778], [1.42849, 8.252175, 1.548778], [-1.447762, 11.777393, 1.548778], [2.933658, 3.960176, -0.0], [-0.049723, 7.939593, 0.0], [1.29418, 1.700767, 1.548778], [1.589755, 10.199002, 1.548778], [4.345031, 0.993304, 0.0], [-1.461097, 10.906465, -0.0], [0.009934, 4.787924, 1.548778], [2.874, 7.111845, 1.548778]]}}, {"material": "β-Al₀.₂₅In₀.₂₅Ga₁.₅O₃", "is_an_ordered_model_of_an_alloy": true, "strains_along_the_cell_vectors_in_the_plane_percent": [-0.5, -1.02], "principal_strains_in_the_plane_percent": [-1.34, -0.37], "strain_along_the_growth_percent": 0.46, "mean_bonds_A": {"In–O": 2.131, "Ga–O": 2.003, "Al–O": 1.948, "Ga–O in tetrahedra": 1.842}, "electronic_permittivity_r2scan": 3.69, "share_of_exact_exchange": 0.271, "orbitals_of_the_edges_r2scan": {"valence": {"O 2p": 0.985, "Ga 3d": 0.011}, "conduction": {"O 2s": 0.306, "O 2p": 0.038, "In 5s": 0.12, "Ga 4s": 0.487, "Ga 4p": 0.011, "Al 3s": 0.038}}, "gap_eV": {"r²SCAN": 2.966, "HSE06": 4.083, "dielectric-dependent hybrid": 5.015, "that hybrid with spin–orbit coupling": 5.016}, "structure_before_relaxing_A": {"symbols": ["O", "O", "O", "O", "O", "O", "O", "O", "O", "O", "O", "O", "In", "Ga", "Ga", "Al", "Ga", "Ga", "Ga", "Ga"], "cell": [[5.809, 0.0, 0.0], [-2.925066, 11.899769, 0.0], [0.0, 0.0, 3.08582]], "positions": [[0.156354, 1.963462, 0.0], [2.764431, 2.05866, 0.0], [0.04208, 5.902285, 0.0], [2.841854, 5.997484, 0.0], [0.119503, 9.841109, 0.0], [2.72758, 9.936307, 0.0], [4.304387, 0.047599, 1.54291], [1.582036, 3.891225, 1.54291], [4.190113, 3.986423, 1.54291], [-1.306179, 7.913346, 1.54291], [1.301898, 8.008545, 1.54291], [-1.420453, 11.85217, 1.54291], [2.990452, 4.045922, 0.0], [-0.106518, 7.853848, 0.0], [1.356015, 1.903963, 1.54291], [1.527919, 9.995806, 1.54291], [4.354899, 1.070979, 0.0], [-1.470965, 10.82879, 0.0], [-0.008432, 4.878905, 1.54291], [2.892366, 7.020864, 1.54291]]}, "structure_after_relaxing_A": {"symbols": ["O", "O", "O", "O", "O", "O", "O", "O", "O", "O", "O", "O", "In", "Ga", "Ga", "Al", "Ga", "Ga", "Ga", "Ga"], "cell": [[5.809, 0.0, 0.0], [-2.925066, 11.899769, 0.0], [0.0, 0.0, 3.084163]], "positions": [[0.108369, 1.820526, 0.0], [2.705071, 1.898684, 0.0], [0.097661, 5.990014, 0.0], [2.887297, 6.192791, 0.0], [0.155158, 9.88106, 0.0], [2.656668, 9.942785, 0.0], [4.295977, -0.058725, 1.542082], [1.487696, 3.821811, 1.542082], [4.365185, 3.966412, 1.542082], [-1.253187, 8.006634, 1.542082], [1.317648, 8.125497, 1.542082], [-1.466552, 11.758752, 1.542082], [2.988538, 4.06399, 0.0], [-0.062183, 7.920304, 0.0], [1.283253, 1.776055, 1.542082], [1.506962, 10.015277, 1.542082], [4.30332, 0.946083, 0.0], [-1.503131, 10.758053, 0.0], [0.044103, 4.976214, 1.542082], [2.921489, 7.195474, 1.542082]]}}], "superlattice": {"thicknesses_A": {"β-Al₀.₂₅In₀.₂₅Ga₁.₅O₃": 10.8, "β-AlIn₀.₅Ga₀.₅O₃": 10.8}, "atoms_held": [2, 5, 9, 12, 16, 19, 22, 25, 29, 32, 36, 39, 44, 47, 50, 53, 58, 61, 64, 67, 71, 74, 78, 81, 85, 88, 93, 96, 100, 103, 107, 110, 113, 116, 121, 124, 127, 130, 135, 138], "structure_before_relaxing_A": {"symbols": ["O", "O", "O", "O", "O", "O", "O", "O", "O", "O", "O", "O", "O", "O", "O", "O", "O", "O", "O", "O", "O", "O", "O", "O", "O", "O", "O", "O", "O", "O", "O", "O", "O", "O", "O", "O", "O", "O", "O", "O", "O", "O", "In", "In", "In", "In", "Ga", "Ga", "Ga", "Ga", "Ga", "Ga", "Al", "Al", "Al", "Al", "Ga", "Ga", "Ga", "Ga", "Ga", "Ga", "Ga", "Ga", "Ga", "Ga", "Ga", "Ga", "Ga", "Ga", "O", "O", "O", "O", "O", "O", "O", "O", "O", "O", "O", "O", "O", "O", "O", "O", "O", "O", "O", "O", "O", "O", "O", "O", "O", "O", "O", "O", "O", "O", "O", "O", "O", "O", "O", "O", "O", "O", "O", "O", "O", "O", "In", "In", "In", "In", "In", "In", "In", "Al", "Al", "Al", "Al", "Al", "Al", "Al", "Al", "Al", "Al", "Al", "Al", "Al", "Al", "Ga", "Ga", "Ga", "Ga", "Ga", "Ga", "Ga"], "cell": [[5.809, 0.0, 0.0], [-2.925066, 11.899769, 0.0], [0.0, 0.0, 21.63602]], "positions": [[0.108369, 1.820526, -0.0], [0.108369, 1.820526, 3.084163], [0.108369, 1.820526, 6.168326], [0.108369, 1.820526, 9.252489], [2.705071, 1.898684, 3.084163], [2.705071, 1.898684, 6.168326], [2.705071, 1.898684, 9.252489], [0.097661, 5.990014, -0.0], [0.097661, 5.990014, 3.084163], [0.097661, 5.990014, 6.168326], [0.097661, 5.990014, 9.252489], [2.887297, 6.192791, 3.084163], [2.887297, 6.192791, 6.168326], [2.887297, 6.192791, 9.252489], [0.155158, 9.88106, -0.0], [0.155158, 9.88106, 3.084163], [0.155158, 9.88106, 6.168326], [0.155158, 9.88106, 9.252489], [2.656668, 9.942785, 3.084163], [2.656668, 9.942785, 6.168326], [2.656668, 9.942785, 9.252489], [1.370911, 11.841044, 1.542082], [1.370911, 11.841044, 4.626245], [1.370911, 11.841044, 7.710408], [1.487696, 3.821811, 1.542082], [1.487696, 3.821811, 4.626245], [1.487696, 3.821811, 7.710408], [1.487696, 3.821811, 10.794571], [4.365185, 3.966412, 1.542082], [4.365185, 3.966412, 4.626245], [4.365185, 3.966412, 7.710408], [-1.253187, 8.006634, 1.542082], [-1.253187, 8.006634, 4.626245], [-1.253187, 8.006634, 7.710408], [-1.253187, 8.006634, 10.794571], [1.317648, 8.125497, 1.542082], [1.317648, 8.125497, 4.626245], [1.317648, 8.125497, 7.710408], [-1.466552, 11.758752, 1.542082], [-1.466552, 11.758752, 4.626245], [-1.466552, 11.758752, 7.710408], [-1.466552, 11.758752, 10.794571], [2.988538, 4.06399, -0.0], [2.988538, 4.06399, 3.084163], [2.988538, 4.06399, 6.168326], [2.988538, 4.06399, 9.252489], [-0.062183, 7.920304, 3.084163], [-0.062183, 7.920304, 6.168326], [-0.062183, 7.920304, 9.252489], [1.283253, 1.776055, 1.542082], [1.283253, 1.776055, 4.626245], [1.283253, 1.776055, 7.710408], [1.506962, 10.015277, 1.542082], [1.506962, 10.015277, 4.626245], [1.506962, 10.015277, 7.710408], [1.506962, 10.015277, 10.794571], [4.30332, 0.946083, -0.0], [4.30332, 0.946083, 3.084163], [4.30332, 0.946083, 6.168326], [4.30332, 0.946083, 9.252489], [-1.503131, 10.758053, 3.084163], [-1.503131, 10.758053, 6.168326], [-1.503131, 10.758053, 9.252489], [0.044103, 4.976214, 1.542082], [0.044103, 4.976214, 4.626245], [0.044103, 4.976214, 7.710408], [2.921489, 7.195474, 1.542082], [2.921489, 7.195474, 4.626245], [2.921489, 7.195474, 7.710408], [2.921489, 7.195474, 10.794571], [0.161857, 1.731198, 12.343349], [0.161857, 1.731198, 15.440906], [0.161857, 1.731198, 18.538463], [2.725198, 1.808885, 12.343349], [2.725198, 1.808885, 15.440906], [2.725198, 1.808885, 18.538463], [2.725198, 1.808885, 0.0], [0.069873, 5.792315, 12.343349], [0.069873, 5.792315, 15.440906], [0.069873, 5.792315, 18.538463], [2.814061, 6.107454, 12.343349], [2.814061, 6.107454, 15.440906], [2.814061, 6.107454, 18.538463], [2.814061, 6.107454, 0.0], [0.158736, 10.090884, 12.343349], [0.158736, 10.090884, 15.440906], [0.158736, 10.090884, 18.538463], [2.722077, 10.168571, 12.343349], [2.722077, 10.168571, 15.440906], [2.722077, 10.168571, 18.538463], [2.722077, 10.168571, 0.0], [4.331696, 0.122377, 10.79457], [4.331696, 0.122377, 13.892127], [4.331696, 0.122377, 16.989684], [4.331696, 0.122377, 20.087241], [1.455444, 3.647594, 13.892127], [1.455444, 3.647594, 16.989684], [1.455444, 3.647594, 20.087241], [4.300313, 3.839782, 10.79457], [4.300313, 3.839782, 13.892127], [4.300313, 3.839782, 16.989684], [4.300313, 3.839782, 20.087241], [-1.416379, 8.059987, 13.892127], [-1.416379, 8.059987, 16.989684], [-1.416379, 8.059987, 20.087241], [1.42849, 8.252175, 10.79457], [1.42849, 8.252175, 13.892127], [1.42849, 8.252175, 16.989684], [1.42849, 8.252175, 20.087241], [-1.447762, 11.777393, 13.892127], [-1.447762, 11.777393, 16.989684], [-1.447762, 11.777393, 20.087241], [2.933658, 3.960176, 12.343349], [2.933658, 3.960176, 15.440906], [2.933658, 3.960176, 18.538463], [-0.049723, 7.939593, 12.343349], [-0.049723, 7.939593, 15.440906], [-0.049723, 7.939593, 18.538463], [-0.049723, 7.939593, 0.0], [1.29418, 1.700767, 10.79457], [1.29418, 1.700767, 13.892127], [1.29418, 1.700767, 16.989684], [1.29418, 1.700767, 20.087241], [1.589755, 10.199002, 13.892127], [1.589755, 10.199002, 16.989684], [1.589755, 10.199002, 20.087241], [4.345031, 0.993304, 12.343349], [4.345031, 0.993304, 15.440906], [4.345031, 0.993304, 18.538463], [-1.461097, 10.906465, 12.343349], [-1.461097, 10.906465, 15.440906], [-1.461097, 10.906465, 18.538463], [-1.461097, 10.906465, 0.0], [0.009934, 4.787924, 10.79457], [0.009934, 4.787924, 13.892127], [0.009934, 4.787924, 16.989684], [0.009934, 4.787924, 20.087241], [2.874, 7.111845, 13.892127], [2.874, 7.111845, 16.989684], [2.874, 7.111845, 20.087241]]}, "structure_after_relaxing_A": {"symbols": ["O", "O", "O", "O", "O", "O", "O", "O", "O", "O", "O", "O", "O", "O", "O", "O", "O", "O", "O", "O", "O", "O", "O", "O", "O", "O", "O", "O", "O", "O", "O", "O", "O", "O", "O", "O", "O", "O", "O", "O", "O", "O", "In", "In", "In", "In", "Ga", "Ga", "Ga", "Ga", "Ga", "Ga", "Al", "Al", "Al", "Al", "Ga", "Ga", "Ga", "Ga", "Ga", "Ga", "Ga", "Ga", "Ga", "Ga", "Ga", "Ga", "Ga", "Ga", "O", "O", "O", "O", "O", "O", "O", "O", "O", "O", "O", "O", "O", "O", "O", "O", "O", "O", "O", "O", "O", "O", "O", "O", "O", "O", "O", "O", "O", "O", "O", "O", "O", "O", "O", "O", "O", "O", "O", "O", "O", "O", "In", "In", "In", "In", "In", "In", "In", "Al", "Al", "Al", "Al", "Al", "Al", "Al", "Al", "Al", "Al", "Al", "Al", "Al", "Al", "Ga", "Ga", "Ga", "Ga", "Ga", "Ga", "Ga"], "cell": [[5.809, 0.0, 0.0], [-2.925066, 11.899769, 0.0], [0.0, 0.0, 21.63602]], "positions": [[0.161455, 1.798418, -0.084707], [0.118302, 1.824535, 3.074017], [0.108369, 1.820526, 6.168326], [0.160364, 1.789798, 9.329641], [2.700051, 1.878913, 3.089463], [2.705071, 1.898684, 6.168326], [2.69408, 1.864384, 9.306747], [0.097571, 5.808848, -0.035936], [0.079248, 5.975328, 3.062702], [0.097661, 5.990014, 6.168326], [0.094696, 5.969201, 9.280627], [2.84906, 6.143077, 3.119403], [2.887297, 6.192791, 6.168326], [2.853018, 6.133706, 9.220673], [0.149529, 10.049637, -0.001122], [0.163726, 9.90592, 3.098213], [0.155158, 9.88106, 6.168326], [0.163278, 9.921918, 9.243849], [2.656378, 9.997442, 3.088837], [2.656668, 9.942785, 6.168326], [2.659218, 10.035264, 9.263313], [1.391993, 11.906424, 1.529151], [1.370911, 11.841044, 4.626245], [1.378973, 11.874485, 7.725938], [1.48321, 3.774316, 1.547411], [1.487696, 3.821811, 4.626245], [1.477369, 3.807516, 7.709658], [1.468792, 3.704374, 10.802008], [4.335866, 3.899552, 1.531031], [4.365185, 3.966412, 4.626245], [4.367302, 3.952875, 7.714466], [-1.334433, 8.038652, 1.705319], [-1.253187, 8.006634, 4.626245], [-1.250816, 7.989878, 7.690085], [-1.328185, 8.033082, 10.626739], [1.365815, 8.180181, 1.618426], [1.317648, 8.125497, 4.626245], [1.330631, 8.138653, 7.720101], [-1.462202, 11.743795, 1.4912], [-1.466552, 11.758752, 4.626245], [-1.459603, 11.764513, 7.709022], [-1.452863, 11.792172, 10.851969], [2.944128, 4.022695, -0.002743], [2.982924, 4.023192, 3.090959], [2.988538, 4.06399, 6.168326], [2.971504, 4.009922, 9.246911], [-0.052103, 7.940587, 3.128816], [-0.062183, 7.920304, 6.168326], [-0.045382, 7.947139, 9.202374], [1.276416, 1.743453, 1.510788], [1.283253, 1.776055, 4.626245], [1.27033, 1.765309, 7.728951], [1.551132, 10.092161, 1.525236], [1.506962, 10.015277, 4.626245], [1.515455, 10.050734, 7.727442], [1.553371, 10.10993, 10.824546], [4.325593, 0.984522, -0.036792], [4.311589, 0.955177, 3.093428], [4.30332, 0.946083, 6.168326], [4.327892, 0.966032, 9.287053], [-1.490757, 10.778215, 3.065851], [-1.503131, 10.758053, 6.168326], [-1.484072, 10.811863, 9.287416], [0.022025, 4.891988, 1.561781], [0.044103, 4.976214, 4.626245], [0.040227, 4.975935, 7.717559], [2.898795, 7.157858, 1.599844], [2.921489, 7.195474, 4.626245], [2.923373, 7.183677, 7.709064], [2.901763, 7.154844, 10.740701], [0.155109, 1.743712, 12.36094], [0.161857, 1.731198, 15.440906], [0.162236, 1.739815, 18.526391], [2.733591, 1.834837, 12.33383], [2.725198, 1.808885, 15.440906], [2.725071, 1.813325, 18.540734], [2.686269, 1.863458, -0.060483], [0.109481, 5.797919, 12.367882], [0.069873, 5.792315, 15.440906], [0.069563, 5.791754, 18.530191], [2.871641, 6.163399, 12.310471], [2.814061, 6.107454, 15.440906], [2.822941, 6.124568, 18.549223], [2.872763, 6.17189, 0.030857], [0.14761, 10.049173, 12.339221], [0.158736, 10.090884, 15.440906], [0.159685, 10.073182, 18.52007], [2.728824, 10.091056, 12.349574], [2.722077, 10.168571, 15.440906], [2.73263, 10.134745, 18.522648], [2.719004, 10.084084, -0.013219], [4.316937, 0.029759, 10.86846], [4.329459, 0.105592, 13.895189], [4.331696, 0.122377, 16.989684], [4.326546, 0.055866, 20.014915], [1.4662, 3.650248, 13.890143], [1.455444, 3.647594, 16.989684], [1.471713, 3.673771, 20.067039], [4.331366, 3.910513, 10.798049], [4.299705, 3.842234, 13.892099], [4.300313, 3.839782, 16.989684], [4.296423, 3.854472, 20.079516], [-1.41007, 8.065424, 13.87688], [-1.416379, 8.059987, 16.989684], [-1.417053, 8.090399, 20.103335], [1.373303, 8.188703, 10.718695], [1.411608, 8.240772, 13.88399], [1.42849, 8.252175, 16.989684], [1.405195, 8.233977, 20.092512], [-1.448643, 11.776595, 13.890492], [-1.447762, 11.777393, 16.989684], [-1.454813, 11.766121, 20.075262], [2.947301, 4.007935, 12.335285], [2.933658, 3.960176, 15.440906], [2.934962, 3.981259, 18.532531], [-0.074312, 7.908669, 12.294754], [-0.049723, 7.939593, 15.440906], [-0.057539, 7.925891, 18.543351], [-0.07933, 7.913744, 0.0436], [1.316301, 1.732531, 10.843347], [1.295581, 1.707865, 13.896882], [1.29418, 1.700767, 16.989684], [1.323164, 1.710917, 20.044733], [1.581934, 10.173304, 13.901633], [1.589755, 10.199002, 16.989684], [1.588112, 10.14725, 20.059882], [4.34262, 0.993824, 12.361491], [4.345031, 0.993304, 15.440906], [4.34722, 1.002084, 18.521085], [-1.470539, 10.872034, 12.365507], [-1.461097, 10.906465, 15.440906], [-1.458425, 10.886381, 18.52714], [-1.475282, 10.853392, -0.039432], [0.037529, 4.8694, 10.774873], [0.014307, 4.782667, 13.897475], [0.009934, 4.787924, 16.989684], [0.013661, 4.783456, 20.076749], [2.872061, 7.124311, 13.887761], [2.874, 7.111845, 16.989684], [2.874955, 7.135189, 20.096715]]}}, "run_times": ["r²SCAN relaxation of a strained layer in the DFT code, 2 runs (20 atoms): 21 to 48 s each on 16 vCPUs (AMD EPYC).", "r²SCAN bands and permittivity of a strained layer in the DFT code, 2 runs (20 atoms): 108 to 122 s each on 16 vCPUs (AMD EPYC, Intel Xeon).", "r²SCAN, HSE06, dielectric-dependent hybrid and spin–orbit levels of a strained layer in the DFT code, 2 runs (20 atoms): 52 to 103 s each on 16 vCPUs (AMD EPYC).", "r²SCAN relaxation of the superlattice (140 atoms): 120 s on 16 vCPUs (AMD EPYC)."]}